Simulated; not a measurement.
{"formula": "WCl4", "space_group": "C2/m", "property": "relaxed structure and ground state", "method": {"name": "LAK", "program": "VASP 6.6.1", "in_general": "The crystal is relaxed with density functional theory in VASP, a plane-wave PAW code, using LAK, a meta-GGA functional, with spin. DFT starts from a learned potential's guess (PET-MAD or PET-OMat) where that lies near the starting structure, and from the starting structure too where the guess goes far. A few collinear magnetic orders are tried wherever a moment survives, and the relaxation keeps the starting symmetry unless such an order lowers it. All this is at 0 K, for perfectly ordered crystals, without zero-point energy, spin–orbit coupling, a Hubbard U or long-range dispersion forces. VASP gives the energies, forces and stresses, and our own optimiser moves the atoms and the cell, with the stress corrected for the finite cutoff."}, "structure": {"cell": {"a": 11.873, "b": 6.611, "c": 8.159, "beta": 131.43}, "sites": [["W", "4g", 0, 0.2092, 0], ["Cl", "4i", 0.2174, 0, 0.189], ["Cl", "4i", 0.3158, 0, 0.8398], ["Cl", "8j", 0.0225, 0.2394, 0.3027]], "relaxed_in": "LAK", "starting_structure": "a calculated one from the Materials Project", "before_relaxation": {"space_group": "C2/m", "cell": {"a": 12.186, "b": 6.467, "c": 8.289, "beta": 130.82}, "sites": [["W", "4g", 0, 0.2036, 0], ["Cl", "4i", 0.212, 0, 0.1833], ["Cl", "4i", 0.3233, 0, 0.8472], ["Cl", "8j", 0.0216, 0.2383, 0.295]]}}, "values": {"volume_Å3_per_atom": 24.01, "density_g_per_cm3": 4.5, "formation_energy_eV_per_atom": -1.133, "band_gap_eV": 0.43, "least_direct_gap_eV": 0.64, "magnetic_order": "antiferromagnetic", "net_spin_moment_μB_per_formula_unit": 0.0, "largest_atomic_spin_moment_μB": 0.6}, "notes_on_the_results": {"notes": ["Relaxed WCl₄: space group C2/m, 10 atoms in the primitive cell, 24.01 Å³ per atom, 4.50 g/cm³", "Neighbours: W has 6 Cl (2 at 2.31, 2 at 2.38 and 2 at 2.53 Å) and 1 W at 2.77 Å [WCl₆ octahedron, angles 81 to 109°]. Cl1 has 2 W at 2.38 Å (71° apart). Cl2 has 2 W at 2.53 Å (99° apart). Cl3 has 1 W at 2.31 Å.", "The strongest bonds, judged by their lengths, form chains, and the shortest contact between those is Cl–Cl at 3.54 Å.", "Formation energy: −1.133 eV per atom, from bcc W (space group Im-3m) and Cl₂ molecules.", "Magnetism: antiferromagnetic, with no net moment. Spins are opposed in all of the W–W pairs at 2.77 Å and in all at 3.84 Å. The spins form alternating (110) layers, 2.2 to 3.1 Å apart. The moments within atomic spheres, whose radii are about 0.4 of each atom's shortest bond and so grow with it, are W ±0.60 μB.", "This is the lowest state found from 12 collinear starts. On the structure to which parallel spins first relaxed, rougher runs with fewer k-points give the states these energies in meV per W, by the share of W–W pairs that are opposed: this order (all at 2.63 Å, all at 3.89 Å, all at 6.00 Å and all at 6.20 Å), −21; all at 2.63 Å, all at 3.89 Å, all at 6.00 Å and none at 6.20 Å (0.4 μB on W), −20; all at 2.63 Å, all at 3.89 Å, none at 6.00 Å and all at 6.20 Å (0.4 μB on W), −20; all at 2.63 Å, all at 3.89 Å, none at 6.00 Å and none at 6.20 Å (0.4 μB on W), −19.7; no moments, 0. With each relaxed and with the full k-points, this state lies 15.4 meV per W below parallel spins. The list leaves out further states, from −7.8 up.", "Parallel spins gain 29 meV per W over the state without moments, to which they first led, when they are relaxed from the opposed order's symmetrised structure, with the net moment held at 2 μB in the primitive cell. That shifts atoms by up to 0.05 Å, and the gain includes any tilts or other moves that come with it. The comparison of the orders is with that state.", "Band gap (LAK): 0.43 eV, indirect, from the zone-boundary point k = (1, 0, 0) to Γ. The least direct gap is 0.64 eV, at the zone-boundary point k = (1, 0, 0). Here k is in the reciprocal axes of the conventional cell."]}, "run_times": {"this_calculation": ["VASP, LAK single point, 8 runs (10 atoms, light settings): from 74 s (45 k-points) to 26 min (45 k-points, spin-polarised) on 4 vCPUs, summing to 70 min.", "VASP, LAK single point, 10 runs: from 71 s (10 atoms, 128 k-points) to 39 min (20 atoms, 24 k-points, spin-polarised, light settings) on 16 vCPUs, summing to 3.2 h.", "The learned potential PET-OMat, finite-difference Hessian to precondition DFT's relaxation, 10 runs: from 9 s (10 atoms) to 14 s (20 atoms) on 4 vCPUs (AMD EPYC), summing to 1.8 min.", "VASP, LAK relaxation, 8 runs: from 2.8 min (10 atoms, 100 k-points, 3 steps) to 30 min (10 atoms, 100 k-points, spin-polarised, 6 steps) on 16 vCPUs, summing to 1.7 h.", "VASP, LAK relaxation, 2 runs (spin-polarised, 3 steps): 8.4 min (10 atoms, 6×6×6 k-mesh) and 9.2 min (20 atoms, 48 k-points) on 32 vCPUs.", "VASP, LAK single point with band energies (10 atoms, 96 k-points, bands at 181 k-points, spin-polarised): 13 min on 16 vCPUs (Intel Xeon).", "Together these used 95 vCPU-hours."]}}